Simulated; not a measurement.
{"formula": "BaCaTi2N4", "space_group": "P4mm", "property": "Pockels effect", "method": {"name": "r²SCAN perturbation theory for χ⁽²⁾, the Raman tensors, the Born charges and the vibrations at Γ, in a clamped cell at 0 K and at low optical frequency", "program": "The DFT code, with our own scripts for combining those by Veithen, Gonze and Ghosez's formula", "known_error": "In our tests on three crystals whose gaps in r²SCAN are under 1.5 eV, CdSe's r was 0.9 times the measured one, GaAs's 1.4 times, and CuCl's had the wrong sign."}, "notes": ["r is in Voigt's notation, with x, y and z along a, b and c. Symmetry gives the entries that aren't listed, and all change sign in the inverted crystal.", "Each largest value is over all polarisations of the light and directions of the field. The field's sense, which isn't given, is the one that makes r positive, and its parts' signs follow that.", "A field E changes the refractive index n by −n³rE/2."], "caution": "The crystal's structure or ground state is in some doubt; see the notes after the results.", "structure": {"cell": {"a": 3.898, "c": 7.773}, "sites": [["Ba", "1a", 0, 0, 0], ["Ca", "1b", 0.5, 0.5, 0.3236], ["Ti", "1a", 0, 0, 0.5742], ["Ti", "1b", 0.5, 0.5, 0.744], ["N", "1a", 0, 0, 0.3398], ["N", "1b", 0.5, 0.5, 0.979], ["N", "2c", 0.5, 0, 0.6577]], "relaxed_in": "r²SCAN", "starting_structure": "a calculated one from the Open Quantum Materials Database"}, "values": {"largest_r_pm_per_V": 1.21, "largest_n3r_pm_per_V": 25.0, "largest_n3r_over_the_permittivity_along_the_field_pm_per_V": 0.7, "of_the_largest_r": {"light_polarised": "at θ = 49° from z, at any φ", "field": "at θ = 70° from z and at the light's φ", "electrons_part_pm_per_V": 1.3, "ions_part_pm_per_V": -0.09, "clamped_permittivity_along_the_field": 60.5, "vibrations_that_give_most": [{"frequency_cm-1": 411, "part_pm_per_V": 0.4, "kinetic_energy": "67% on N and 33% on Ti"}, {"frequency_cm-1": 134, "part_pm_per_V": -0.32, "kinetic_energy": "36% on Ca, 28% on N, 21% on Ti and 14% on Ba"}, {"frequency_cm-1": 116, "part_pm_per_V": -0.26, "kinetic_energy": "52% on Ba, 23% on Ca and 16% on Ti"}]}, "of_the_largest_n3r_over_the_permittivity": {"light_polarised": "at θ = 90° from z, at any φ", "field": "along c", "refractive_index": 2.828, "r_pm_per_V": 0.8, "electrons_part_pm_per_V": 0.82, "ions_part_pm_per_V": -0.02, "clamped_permittivity_along_the_field": 25.8, "vibrations_that_give_most": [{"frequency_cm-1": 689, "part_pm_per_V": -0.45, "kinetic_energy": "75% on N and 24% on Ti"}, {"frequency_cm-1": 816, "part_pm_per_V": 0.33, "kinetic_energy": "80% on N and 20% on Ti"}]}, "r_pm_per_V": {"r51": -1.15, "r13": -0.8, "r33": 0.11}, "electrons_parts_pm_per_V": {"r51": -0.94, "r13": -0.82, "r33": -1.85}, "ions_parts_pm_per_V": {"r51": -0.21, "r13": 0.02, "r33": 1.96}, "refractive_indices_for_light_polarised": {"across c": 2.828, "along c": 2.633}}, "ground_state": {"method": "r²SCAN", "program": "dft", "energy_above_hull_meV_per_atom": 49, "magnetic_order": "none"}, "notes_on_the_results": {"notes": ["The electrons' response keeps r²SCAN's own gap, which is about 1.1 eV on its k-mesh, though a mesh can miss the band edges. The cell is clamped, as above its acoustic resonances, so the part that a piezoelectric strain adds is left out.", "The product n³r is largest for about the same light and field as r.", "The remaining notes are on the crystal's structure and ground state.", "In a separate calculation of its elastic constants at 0 K, a strain lowered the structure's energy, so it came out mechanically unstable. These values are for it undistorted.", "At its size, the gap in r²SCAN is typically 20 to 40% too narrow, by our tests, and can be under half the real one."]}, "run_times": {"this_property": ["r²SCAN DFPT Raman tensors and χ⁽²⁾ with their ground state (8 atoms, 108 k-points, 726-point k-mesh for the density and further k-points of its own for the field's response): 2.2 min on 16 vCPUs (Intel Xeon).", "r²SCAN DFPT Γ-point phonons, permittivity and Born charges with their ground state (8 atoms, 192 k-points, further k-points of its own for the field's response): 41 s on 16 vCPUs (Intel Xeon).", "r²SCAN DFPT Γ-point phonons with their ground state (8 atoms, 810 k-points): 81 s on 16 vCPUs (Intel Xeon).", "Together these used 68 vCPU-minutes."]}}